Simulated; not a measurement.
{"formula": "BiInTe3", "space_group": "P2_1/m", "property": "electric field gradients and quadrupole couplings", "method": {"name": "r²SCAN+rVV10", "program": "dft", "known_error": "In our tests on 74 crystals, 83 quadrupole couplings of various elements lay typically 10% from the measured ones, and within 25% four times in five, though small ones can be far off."}, "notes": ["The gradients are for atoms at rest. Vzz is the tensor's principal value of largest size. A coupling is the size of eQVzz/h, for the isotope's tabulated quadrupole moment Q (Stone, IAEA, INDC(NDS)-0833, 2021, and for Bi arXiv:2503.19488). A site's number counts its element's sites in the structure's order. The gradients are calculated with harder PAW data than usual, which can change the gradients at elements other than Bi by about a tenth.", "Spin–orbit coupling is left out, which can move the gradients at and beside Bi, In and Te. In our tests it moved some heavy elements' by next to nothing, and Bi's in Bi₂Se₃ by over half.", "The remaining notes are on the crystal's structure and ground state.", "The ground state's two gaps alone don't show whether spin–orbit coupling has inverted the bands.", "Without spin–orbit coupling, the gap in r²SCAN+rVV10 of a compound of Pb, Bi or Po can be far wider than the real one, as it is in PbTe and Bi₂Te₃.", "With spin–orbit coupling a gap in r²SCAN+rVV10 is usually too narrow, unless the bands are inverted, so it needn't be nearer the real one than the gap without."], "caution": "The crystal's structure or ground state is in some doubt; see the notes after the results.", "values": {"sites": {"Bi": {"Vzz_1e21_V_per_m2": 5.27, "asymmetry": 0.7, "Vzz_axis": "along c", "isotope": "209Bi", "quadrupole_coupling_size_MHz": 53.8, "highest_NQR_line_MHz": 8.6}, "In": {"Vzz_1e21_V_per_m2": -9.33, "asymmetry": 0.33, "isotope": "115In", "quadrupole_coupling_size_MHz": 174, "highest_NQR_line_MHz": 28.8}, "Te1": {"Vzz_1e21_V_per_m2": -6.48, "asymmetry": 0.09}, "Te2": {"Vzz_1e21_V_per_m2": 32.3, "asymmetry": 0.44}, "Te3": {"Vzz_1e21_V_per_m2": 6.62, "asymmetry": 0.28}}}, "structure": {"cell": {"a": 8.136, "b": 4.28, "c": 11.215, "beta": 89.6}, "sites": [["Bi", "2e", 0.2075, 0.25, 0.4351], ["In", "2e", 0.4416, 0.25, 0.8756], ["Te", "2e", 0.0151, 0.25, 0.6734], ["Te", "2e", 0.5078, 0.25, 0.6381], ["Te", "2e", 0.7371, 0.25, 0.0193]], "relaxed_in": "r²SCAN+rVV10", "starting_structure": "a calculated one from the Alexandria database"}, "ground_state": {"method": "r²SCAN+rVV10", "program": "dft", "energy_above_hull_meV_per_atom": 109, "magnetic_order": "none"}, "notes_on_the_results": {"notes": ["By Löwdin's projections, Bi's p orbital along the axis of Vzz holds 0.83 electrons, and the two across it 0.86 each on average. These counts move charge from anions to cations, so they compare only between sites with like neighbours, and to about 0.03 electron. In our tests an imbalance of under 0.2 electron followed the gradient poorly.", "The remaining notes are on the crystal's structure and ground state.", "Started from a learned potential's guess instead, DFT relaxes the crystal into another form, with space group P2_1/m and 39.40 Å³ per atom, which is 39 meV per atom lower.", "Another structure of this formula, one built by analogy in space group P2_1/m too but with its atoms arranged differently, lies 77 meV per atom below the crystal."]}, "run_times": {"this_property": ["r²SCAN+rVV10 single point with electric field gradients (10 atoms, 120 k-points, 800 eV cutoff): 25 s on 16 vCPUs (AMD EPYC).", "r²SCAN+rVV10 single point (10 atoms, 120 k-points): 11 s on 16 vCPUs (AMD EPYC).", "Together these used 9.6 vCPU-minutes."]}}